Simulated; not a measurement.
{"formula": "Sr5Au2N2", "space_group": "C2/m", "property": "relaxed structure and formation energy", "method": {"name": "r²SCAN+rVV10", "program": "dft"}, "notes": ["A learned potential took the relaxation's first steps, and DFT finished it. No distortion of lower symmetry was looked for, except any that an order of spins or orbitals brings, so the crystal may be unstable against one.", "The values with spin–orbit coupling rest on a further run, with no atom moved. All the others leave it out.", "The hull is built from a list of measured and predicted phases of these elements, in the same method. Most of those were relaxed by a learned potential and then loosely by DFT, which in a few left the potential's cell as it was.", "In our tests the cohesive energies of 22 transition metals missed by 0.4 eV per atom on average, and a compound carries its elements' errors in proportion.", "The states at the Fermi level are averaged over about 0.1 eV.", "A label such as Sr1 counts that element's sites, in the structure's order.", "The formation energy is relative to fcc Sr (ferromagnetic in r²SCAN+rVV10, unlike the real metal; the moments lower that metal by about 8 meV per Sr atom), fcc Au and N₂ molecules.", "Our list of phases has no other structure of this formula, so none was compared."], "structure": {"cell": {"a": 16.07, "b": 4.47, "c": 7.297, "beta": 94.84}, "sites": [["Sr", "2a", 0, 0, 0], ["Sr", "4i", 0.1235, 0, 0.5963], ["Sr", "4i", 0.3197, 0, 0.9323], ["Au", "4i", 0.4759, 0, 0.676], ["N", "4i", 0.1565, 0, 0.9154]], "relaxed_in": "r²SCAN+rVV10", "before_relaxation": {"source": "a calculated one from the Alexandria database", "space_group": "C2/m", "cell": {"a": 16.219, "b": 4.558, "c": 7.409, "beta": 94.93}, "sites": [["Sr", "2a", 0, 0, 0], ["Sr", "4i", 0.1236, 0, 0.5985], ["Sr", "4i", 0.3201, 0, 0.938], ["Au", "4i", 0.4751, 0, 0.6765], ["N", "4i", 0.1573, 0, 0.915]]}}, "values": {"formation_energy_eV_per_atom": -0.673, "energy_above_hull_meV_per_atom": 81, "cohesive_energy_eV_per_atom": 3.67, "band_gap_eV": 0.0, "states_at_fermi_level_per_eV_per_atom": 0.3, "unenhanced_sommerfeld_coefficient_mJ_per_K2_per_mol_of_atoms": 0.72, "density_g_per_cm3": 5.47, "volume_Å3_per_atom": 29.02, "magnetic_order": "none", "formation_energy_with_spin_orbit_eV_per_atom": -0.664, "band_gap_with_spin_orbit_eV": 0.0, "states_at_fermi_level_with_spin_orbit_per_eV_per_atom": 0.32, "dimensions_of_bonding": 3, "is_polar": false, "nearest_neighbours_Å": {"Sr–N": 2.34, "Au–Au": 2.74}, "neighbours": {"Sr1": "2 N at 2.64 Å (180° apart) and 4 Au at 3.25 Å", "Sr2": "1 N at 2.34 Å and 4 Au (2 at 3.31 and 2 at 3.35 Å)", "Sr3": "3 N (2 at 2.51 and 1 at 2.61 Å) and 1 Au at 3.25 Å [SrN₃, with angles of 98 and 126°]", "Au": "1 Au at 2.74 Å and 7 Sr (3 at 3.25, 2 at 3.31 and 2 at 3.35 Å)", "N": "5 Sr at 2.34 to 2.64 Å"}, "shortest_distances_of_other_pairs_Å": {"Sr–Sr": 3.37}, "lowest_mixture_of_other_formulas": [{"formula": "Sr2AuN", "space_group": "Cmcm", "share_of_atoms": 0.444, "formation_energy_eV_per_atom": -0.762, "structure_is_from": "the Materials Project"}, {"formula": "Sr2N", "space_group": "R-3m", "share_of_atoms": 0.333, "formation_energy_eV_per_atom": -0.724, "structure_is_from": "the Materials Project"}, {"formula": "SrAu", "space_group": "P2_1/m", "share_of_atoms": 0.222, "formation_energy_eV_per_atom": -0.783, "structure_is_from": "the Materials Project"}], "energy_above_that_mixture_meV_per_atom": 81}, "notes_on_the_results": {"notes": ["Through its 2 N, Sr1 shares corners with 8 Sr (Sr–N–Sr 91 to 164°). Through its 1 N, Sr2 shares corners with 4 Sr (Sr–N–Sr 95 to 117°). Through its 3 N, Sr3 shares edges with 2 Sr, and corners with 8 Sr (Sr–N–Sr 91 to 164°). That count leaves out Au.", "No lower state came from starting with parallel or opposed spins. The relaxation ended with a net 0.18 μB in its cell of 9 atoms, which counts as only a trace, so the final run had no spin."], "on_the_method": {"known_error": "On compounds with a large volume per atom in our tests, it missed measured formation enthalpies by 0.06 eV per atom and volumes by 1.7% on average. Its competing phases and elements may have used any of our builds. Put on one zero, their energies agreed within 0.13 meV per atom in nine of ten, but about one magnetic run in fifty ended in another state."}}, "run_times": {"relaxation_and_ground_state": ["The learned potential PET-MAD, first guess at the structure, which DFT may not use (9 atoms): 11 s on 4 vCPUs (AMD EPYC).", "r²SCAN+rVV10 single point, 2 runs (9 atoms): 13 s (128 k-points, light settings) and 15 s (48 k-points, spin-polarised) on 4 vCPUs (AMD EPYC).", "r²SCAN+rVV10 single point, 8 runs: from 9 s (9 atoms, 128 k-points, spin-polarised, light settings) to 23 s (18 atoms, 64 k-points, spin-polarised, light settings) on 16 vCPUs (AMD EPYC), summing to 1.9 min.", "r²SCAN+rVV10 relaxation (9 atoms, 162 k-points, spin-polarised, 5 steps): 27 s on 16 vCPUs (AMD EPYC).", "r²SCAN+rVV10 single point with band energies (9 atoms, 200 k-points, bands at 241 k-points): 9 s on 16 vCPUs (AMD EPYC).", "r²SCAN+rVV10 single point with density of states (9 atoms, 80 k-points, 640-point k-mesh for the density of states): 11 s on 16 vCPUs (AMD EPYC).", "r²SCAN+rVV10+SOC single point with density of states (9 atoms, 80 k-points, 640-point k-mesh for the density of states): 41 s on 16 vCPUs (AMD EPYC).", "Together these used 57 vCPU-minutes."]}}